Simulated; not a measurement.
{"formula": "NiPd6Zn", "space_group": "P4/mmm", "property": "plasma frequency and Fermi velocity", "method": {"name": "r²SCAN", "program": "The DFT code and BoltzTraP2 26.3.1", "known_error": "In our tests on 28 metals, its plasma frequencies missed the measured ones by 13% in the median and were mostly too high, most of all in the magnets Fe and FeSn, at 1.7 and 2.6 times the measured."}, "notes": ["BoltzTraP2 interpolated the bands from 9826 irreducible k-points. The sums over the Fermi surface are at 300 K, without spin–orbit coupling, averaged over magnetic domains. The plasma frequency is Drude's, unscreened. All electrons are taken to have one mean free path λ, which isn't calculated. Correlations that make electrons heavier are left out.", "These are the figures of the magnetic order that is given, and can change much with that order.", "The remaining notes are on the crystal's structure and ground state.", "r²SCAN can give a metal moments that are too large, or that the real one lacks, and can choose the wrong order."], "caution": "The crystal's structure or ground state is in some doubt; see the notes after the results.", "structure": {"cell": {"a": 3.858, "c": 7.688}, "sites": [["Ni", "1a", 0, 0, 0], ["Pd", "1c", 0.5, 0.5, 0], ["Pd", "1d", 0.5, 0.5, 0.5], ["Pd", "4i", 0, 0.5, 0.2469], ["Zn", "1b", 0, 0, 0.5]], "relaxed_in": "r²SCAN", "starting_structure": "a calculated one from the Alexandria database"}, "values": {"plasma_frequency_eV": 5.23, "rms_fermi_velocity_1e5_m_per_s": 4.02, "resistivity_times_mean_free_path_1e-16_ohm_m2": 8.82, "lowest_plasma_frequency_eV": 5.13, "highest_plasma_frequency_eV": 5.27, "resistivity_times_mean_free_path_along_best_axis_1e-16_ohm_m2": 8.78, "resistivity_times_mean_free_path_along_worst_axis_1e-16_ohm_m2": 8.92, "spin_polarisation_of_current_percent": 35}, "ground_state": {"method": "r²SCAN", "program": "dft", "energy_above_hull_meV_per_atom": 39, "magnetic_order": "ferromagnetic"}, "notes_on_the_results": {"notes": ["The plasma frequency is 5.27 eV in the ab plane and 5.13 along c, with a root mean square of 5.23.", "The resistivity times λ is 8.78 × 10⁻¹⁶ Ω m² in the ab plane and 8.92 along c, with a harmonic mean of 8.82.", "The mean plasma frequency is 4.29 eV for the majority spin and 2.98 eV for the minority spin, which add in squares. In these sums the two spins have 0.34 and 0.58 states per eV and atom, with root-mean-square velocities of 5.45 and 2.89 × 10⁵ m/s. With one relaxation time, the current's spin polarisation is 35%, in favour of the majority spin.", "The remaining notes are on the crystal's structure and ground state.", "In its magnetic order, a distortion shifts atoms by up to 0.02 Å, which is averaged out in the structure that is given.", "The search for the ground state has two passes, and its times and messages cover both. That descent is used where it ends clearly lower. The competing phases had no such descent, so a magnetic one may have a lower state too, which would raise the crystal against it.", "The filling of the orbitals can lower the symmetry, and so split sites and k-points that would be equivalent. The space group, polarity and names of k-points here are those of the structure with any slight distortion averaged out. To within 0.01 Å, the relaxed atoms themselves have the space group P2/m."]}, "run_times": {"this_property": ["r²SCAN single point with band energies, 35 runs (8 atoms, 784 k-points, spin-polarised): from 2.0 min (bands at 430 k-points) to 13 min (bands at 320 k-points) on 4 vCPUs (Intel Xeon), summing to 2.5 h.", "BoltzTraP2, band interpolation and Boltzmann transport, 3 runs (8 atoms, 16 bands): from 20 s (480 irreducible k-points) to 34 s (1,292 irreducible k-points) on 4 vCPUs (AMD EPYC), summing to 80 s.", "BoltzTraP2, band interpolation and Boltzmann transport, 2 runs (8 atoms, 16 bands): 66 s (3,463 irreducible k-points) and 4.9 min (9,826 irreducible k-points) on 32 vCPUs (AMD EPYC).", "Together these used 13 vCPU-hours."]}}